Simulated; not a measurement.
{"film": "amorphous SiBCN with 8% H", "gas": "H₂", "method": "Plane-wave PAW DFT in VASP 6.6.1, at Γ, in fixed periodic cells with one neutral molecule or atom of the gas. The learned potential PET-MAD-S 1.6, with D3, proposed the sites and paths, and chose the optimiser's steps. Any structure here was then relaxed on r²SCAN+rVV10's own forces, with a cutoff of 400 eV and VASP's standard PAW datasets for most non-metals. Those settings also gave the vibrations, and leave multiple bonds such as N₂'s about 1% too long. Energies are single points at those structures, with more accurate datasets and a cutoff of 600 eV, in r²SCAN+rVV10, rev-vdW-DF2, PBE0-D3(BJ) and r²SCAN. The last lacks long-range dispersion, and any of them may prefer another site or path than the first's. Spin is assumed to be absent. Energies have no zero-point or thermal term, unless they say so.", "cells": "The film is modelled by 5 periodic cells, with no surface, which were chosen from 12 for a low energy and a wide gap. Each was built from chosen groups, with no dangling bond, by Wooten, Winer and Weaire's bond switching on our own rough springs, at a chosen 2.3 g/cm³, so its chemistry is assumed, and a deposited film has more defects. The learned potential PET-MAD-S 1.6 then relaxed each, with or without a brief anneal, and kept whichever of 20 or more local disturbances lowered it, and r²SCAN+rVV10 relaxed it to zero stress. Relaxing them broke a few bonds in four of the five, so their gaps may be those of defects. This case tried 5 of them, with their atoms relaxed again in VASP.", "check_against_measurements": "This case has no verdict of its own. r²SCAN+rVV10's medians, with zero-point energy, were compared with measurements by marks that were set beforehand. For He, Ne, H₂, O₂, Ar and N₂ in plain, melt-quenched amorphous SiO₂ they're 0.07 eV from silica glass's heats of solution on average, and five bind too strongly. That passes the mark of 0.1 eV, but is 64% of their mean size, so it shows little more than that they're small. SiO₂ of ordinary density that was built by bond switching does the same.", "known_errors": "These are in r²SCAN+rVV10, with percentages of the values' mean size. A case's cells scatter by 0.12 eV (33%) on average, as a standard deviation, so a median of five is itself rough. In cells of 22 films, nearly all of light elements, eight k-points, relaxing at the final settings, or single points in a second code (our DFT code) each moved the value by at most 0.006 eV (under 2%) on average, as did eight copies of the cell with one molecule, in the learned potential. A harder search from another seed found a site more than 0.05 eV lower in 1 of 30 cells, by 0.38 eV (57% of that one).", "film_alone": {"atoms_in_a_cell": {"Si": 28, "B": 24, "N": 54, "C": 8, "H": 10}, "density_g_per_cm3": 2.39, "median_gap_at_Γ_eV": {"r²SCAN+rVV10": 2.67, "rev-vdW-DF2": 2.27, "PBE0-D3(BJ)": 4.09, "r²SCAN": 2.69}}, "definitions": "A cell's energy of solution is that of moving one molecule or atom from the vacuum to the lowest site found in that cell, and is negative where it binds. The gas has to stay whole, with no new covalent bond, though it may bind to a metal's ion, and H₂O, NH₃, HF and H₂ to any cation. The potential relaxed it from dozens of starts in each cell, and r²SCAN+rVV10 from the lowest few of those. A real film also has rare sites that cells so small lack, which could hold the first of a gas more tightly. The gas's vibrations are harmonic, with the film held. One whose force constant is negative or under 0.05 eV/Å² is listed as soft, and is raised to that wherever it's used. The film's strain energy is that of its atoms as they stand, with the gas taken away, minus the relaxed film's. Two of the film's atoms count as bonded up to 0.33 Å beyond their covalent radii's sum, but not a metal to a metal, Si or Ge, nor two cations that only share an edge. A bond is listed as broken or made only if their distance also changes by more than 0.5 Å.", "cells_with_a_value": 5, "doubts": ["Some of these results are doubtful; see the notes after them."], "free_gas_in_r²SCAN+rVV10": {"bonds_Å": [0.742], "wavenumbers_per_cm": [4400]}, "median_energy_of_solution_eV": {"r²SCAN+rVV10": -0.18, "rev-vdW-DF2": -0.19, "PBE0-D3(BJ)": -0.2, "r²SCAN": -0.06}, "methods_with_dispersion_agree": {"on_the_sign": true, "spread_eV": 0.02, "as_a_percent_of_r²SCAN+rVV10's": 11}, "r²SCAN+rVV10's_median_with_the_gas's_zero-point_energy_eV": -0.11, "by_cell": {"cell 1": {"energy_above_the_free_gas_eV": {"r²SCAN+rVV10": -0.19, "rev-vdW-DF2": -0.21, "PBE0-D3(BJ)": -0.21, "r²SCAN": -0.08}, "r²SCAN+rVV10": {"zero-point_energy_above_the_free_gas's_eV": 0.07, "gas's_wavenumbers_per_cm": [120, 190, 220, 330, 350, 4270], "gas's_bonds_Å": [0.751], "nearest_contacts_Å": "H···N 2.64, H···B 3.07, H···N 3.09, H···B 3.13, H···H 3.14, H···H 3.17", "gas's_Bader_charge": -0.01, "from_its_centre_to_the_untouched_film's_nearest_atom_Å": 3.01, "film's_largest_move_Å": "H 0.03", "film's_strain_energy_eV": 0.0, "film's_bonds_changed": "none", "gas's_atoms_from_its_centre_Å": "H -0.24 0.25 0.15; H 0.24 -0.25 -0.15", "film's_atoms_within_4_Å_of_that_centre": "N 1.93 -1.76 -1.51; B -1.96 -0.84 -2.22; N -2.58 0.44 -1.85; H -0.25 -0.97 3.04; B 1.82 1.40 -2.29; H 0.22 -2.65 1.92; N 0.71 -0.66 3.21; N 1.74 2.82 0.73; N 2.90 1.21 -1.35; N 1.24 -2.64 1.79; B 1.75 -1.46 2.57; N -0.95 -0.88 -3.22; N -2.30 -2.13 -1.52; N -3.34 -0.91 0.42; B 1.35 2.56 1.99; B -2.86 -2.15 -0.20; B 2.99 -1.99 -0.48; B 2.31 -0.89 -2.68; Si -3.63 0.50 -0.54; C 1.62 0.35 -3.40; N 1.23 2.75 -2.32; Si -0.13 0.48 -3.85; Si -0.45 3.30 -2.05; N 3.84 -0.92 0.00; H -0.61 -1.81 -3.48; B 1.65 -3.18 -1.75"}}, "cell 2": {"energy_above_the_free_gas_eV": {"r²SCAN+rVV10": -0.18, "rev-vdW-DF2": -0.19, "PBE0-D3(BJ)": -0.2, "r²SCAN": -0.07}, "r²SCAN+rVV10": {"zero-point_energy_above_the_free_gas's_eV": 0.05, "gas's_wavenumbers_per_cm": ["soft", "soft", 170, 230, 350, 4310], "gas's_bonds_Å": [0.749], "nearest_contacts_Å": "H···H 2.68, H···N 3.00, H···N 3.04, H···N 3.11, H···Si 3.17, H···Si 3.21", "gas's_Bader_charge": 0.0, "from_its_centre_to_the_untouched_film's_nearest_atom_Å": 2.82, "film's_largest_move_Å": "H 0.02", "film's_strain_energy_eV": 0.0, "film's_bonds_changed": "none", "gas's_atoms_from_its_centre_Å": "H -0.22 0.09 0.29; H 0.22 -0.09 -0.29", "film's_atoms_within_4_Å_of_that_centre": "H -0.35 -2.63 -0.94; Si 0.07 -2.88 1.47; N 0.60 -0.05 3.22; N -0.72 0.26 -3.23; N -0.39 -3.30 -0.17; N 2.00 0.51 -2.63; N 1.71 -2.19 1.92; Si -0.98 -0.58 3.30; N -1.19 -2.14 2.52; Si 2.07 -0.73 2.80; H 3.39 0.32 1.14; N -1.91 0.87 2.96; N 1.13 3.19 -1.37; N 3.09 0.55 2.09; B -1.01 1.62 -3.37; Si 1.57 2.25 -2.75; N -2.05 3.19 -1.03; Si 0.89 -0.16 -3.88; N -3.37 -0.51 -2.08"}}, "cell 3": {"energy_above_the_free_gas_eV": {"r²SCAN+rVV10": -0.16, "rev-vdW-DF2": -0.19, "PBE0-D3(BJ)": -0.18, "r²SCAN": -0.06}, "r²SCAN+rVV10": {"zero-point_energy_above_the_free_gas's_eV": 0.05, "gas's_wavenumbers_per_cm": ["soft", "soft", 150, 260, 310, 4320], "gas's_bonds_Å": [0.748], "nearest_contacts_Å": "H···H 2.51, H···H 2.57, H···N 2.93, H···H 3.28, H···N 3.32, H···N 3.33", "gas's_Bader_charge": 0.0, "from_its_centre_to_the_untouched_film's_nearest_atom_Å": 2.53, "film's_largest_move_Å": "H 0.02", "film's_strain_energy_eV": 0.0, "film's_bonds_changed": "none", "gas's_atoms_from_its_centre_Å": "H 0.31 0.05 -0.21; H -0.31 -0.05 0.21", "film's_atoms_within_4_Å_of_that_centre": "H -0.75 2.42 0.16; H -0.89 1.18 -2.18; N 2.09 0.74 -2.43; N -1.53 1.96 -2.31; N -1.19 3.12 0.76; H 0.00 -0.15 3.47; N 2.95 -0.86 1.82; N 0.75 3.00 -1.81; N -3.07 1.44 1.29; N 3.59 0.67 -0.44; B 1.90 2.20 -2.37; B 3.31 0.24 -1.80; N 0.87 0.34 3.68; H -0.34 -1.19 -3.63; B -2.42 2.76 1.41"}}, "cell 4": {"energy_above_the_free_gas_eV": {"r²SCAN+rVV10": -0.19, "rev-vdW-DF2": -0.18, "PBE0-D3(BJ)": -0.2, "r²SCAN": -0.06}, "r²SCAN+rVV10": {"zero-point_energy_above_the_free_gas's_eV": 0.07, "gas's_wavenumbers_per_cm": [130, 170, 210, 340, 390, 4300], "gas's_bonds_Å": [0.75], "nearest_contacts_Å": "H···H 2.31, H···N 2.68, H···N 2.70, H···H 2.77, H···N 2.81, H···H 2.89", "gas's_Bader_charge": -0.01, "from_its_centre_to_the_untouched_film's_nearest_atom_Å": 2.39, "film's_largest_move_Å": "H 0.02", "film's_strain_energy_eV": 0.0, "film's_bonds_changed": "none", "gas's_atoms_from_its_centre_Å": "H 0.02 0.22 -0.30; H -0.02 -0.22 0.30", "film's_atoms_within_4_Å_of_that_centre": "H -1.38 -1.87 -0.58; H 1.17 1.67 1.93; N 0.14 2.65 -1.49; N -0.60 -1.92 2.29; B -1.45 2.50 1.10; H 1.64 -0.02 2.66; N 0.95 0.67 -2.91; N -1.28 -2.88 -0.66; N -1.87 1.65 2.13; N -1.68 0.90 -2.69; B 1.09 2.03 -2.39; Si 1.09 -2.12 2.32; B -0.46 0.35 -3.35; N 0.97 1.49 2.91; N 1.29 -3.04 0.92; N 2.21 -0.90 2.50; B -1.65 -1.19 2.84; N -2.28 2.65 -0.03; Si 0.38 -3.48 -0.48; H -0.58 -2.38 -2.59; N -0.27 3.35 1.23; Si -0.70 1.35 3.29; Si 0.68 3.67 -0.20; H 3.63 -0.38 -1.05; N -3.71 0.03 0.85; Si -1.28 2.60 -2.48; B -3.81 0.32 -0.63; N 1.56 -3.21 -1.77"}}, "cell 5": {"energy_above_the_free_gas_eV": {"r²SCAN+rVV10": -0.16, "rev-vdW-DF2": -0.17, "PBE0-D3(BJ)": -0.19, "r²SCAN": -0.06}, "r²SCAN+rVV10": {"zero-point_energy_above_the_free_gas's_eV": 0.07, "gas's_wavenumbers_per_cm": ["soft", 130, 220, 360, 410, 4300], "gas's_bonds_Å": [0.749], "nearest_contacts_Å": "H···H 2.31, H···H 2.35, H···N 2.79, H···H 2.82, H···B 2.96, H···N 3.22", "gas's_Bader_charge": 0.0, "from_its_centre_to_the_untouched_film's_nearest_atom_Å": 2.31, "film's_largest_move_Å": "H 0.03", "film's_strain_energy_eV": 0.0, "film's_bonds_changed": "none", "gas's_atoms_from_its_centre_Å": "H -0.11 0.36 0.03; H 0.11 -0.36 -0.03", "film's_atoms_within_4_Å_of_that_centre": "H -2.23 -0.39 -0.47; H -0.19 0.51 2.38; H 0.73 0.78 -2.62; N -1.34 2.33 1.57; B 2.98 -0.93 -0.45; N 3.24 0.25 0.38; N -3.13 -0.49 -0.95; N 1.08 1.72 -2.69; B 2.88 0.24 1.76; N 0.11 0.87 3.30; H -2.86 -1.36 1.48; N 2.32 -0.89 2.53; N 2.79 -2.24 0.13; N 0.51 3.86 -0.28; Si -0.59 3.79 1.04"}}}, "notes_on_the_results": {"doubts": ["The gas broke up or bonded to the film in 74 of the learned potential's 842 relaxations to a site. Those runs are left out. Many starts force it into tight places, so that share isn't a likelihood. Such a reaction could hold it more tightly, or carry it through in another form."]}, "run_times": ["r²SCAN+rVV10 relaxation and vibrations of the free gas, in VASP (2 atoms): 198 s on 16 vCPUs (AMD EPYC).", "single points in r²SCAN+rVV10, then rev-vdW-DF2, then r²SCAN, then PBE0-D3(BJ), in VASP, 16 runs (2 to 126 atoms): 162 to 1,438 s each on 16 vCPUs (AMD EPYC, Intel Xeon).", "r²SCAN+rVV10 relaxation of the film alone, in VASP, 6 runs (124 atoms): 172 to 258 s each on 16 vCPUs (AMD EPYC, Intel Xeon).", "the search for sites and paths with the learned potential PET-MAD-S 1.6, 5 runs (126 atoms): 1,842 to 4,628 s each on 16 vCPUs (AMD EPYC).", "r²SCAN+rVV10 relaxation of the gas at a site, in VASP, 20 runs (126 atoms): 143 to 658 s each on 16 vCPUs (AMD EPYC, Intel Xeon).", "r²SCAN+rVV10 search for the saddle at a top, in VASP, 12 runs (126 atoms): 275 to 1,378 s each on 16 vCPUs (AMD EPYC, Intel Xeon).", "r²SCAN+rVV10 relaxations from both sides of the highest top, in VASP, 5 runs (126 atoms): 625 to 1,702 s each on 16 vCPUs (AMD EPYC, Intel Xeon).", "single points in r²SCAN+rVV10, in VASP, 10 runs (124 atoms): 175 to 405 s each on 16 vCPUs (AMD EPYC, Intel Xeon).", "r²SCAN+rVV10 vibrations of the gas in the held film, in VASP, 10 runs (126 atoms): 451 to 756 s each on 16 vCPUs (AMD EPYC, Intel Xeon)."]}